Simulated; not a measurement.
{"formula": "V7Fe6B8", "space_group": "P6/m", "property": "magnetic ground state among collinear orders", "method": {"name": "r²SCAN", "program": "dft", "known_error": "On metals of V to Ni other than oxides and halides in our tests, it told rightly whether a magnet has a net moment or is an antiferromagnet in 82 of 96, made strong magnets' net moments 14% too large on average, and gave moments to 13 of 22 that have no magnetic order. Its competing phases and elements may have used any of our builds. Put on one zero, their energies agreed within 0.13 meV per atom in nine of ten, but about one magnetic run in fifty ended in another state."}, "notes": ["The moments are spins alone, and a site's is that within a sphere whose radius is about 0.4 of its atom's shortest bond.", "A label such as V2 counts that element's sites, in the structure's order.", "r²SCAN puts the magnetic metals Cr, Fe and Co too low in energy beside many of their compounds, so one that has been made can seem unstable, most of all where that element is among its competing phases.", "Plain r²SCAN's moments in the antiferromagnetic metals that we tested were about right where the measured ones are large, but 1 to 2 μB too high where those are about 2 μB or less. Plain r²SCAN also gives moments, small or large, to many metals that have no magnetic order."], "caution": "Some of these results are doubtful; see the notes after them.", "values": {"magnetic_order": "antiferromagnetic", "kind_of_order_is_decided_in_this_method": true, "net_moment_μB_per_formula_unit": 0.0, "site_moments_μB": {"V2": [0.06, -0.06, 0.02, -0.02], "Fe": [1.64, -1.64, 1.5, -1.5]}, "list_of_orders": [{"order": "spins opposed in 2/3 of the Fe–Fe pairs at 2.50 Å, 2/3 at 2.55 Å, 2/3 at 3.94 Å and none at 3.97 Å", "energy_meV_per_magnetic_atom": -50}, {"order": "the ground state's order (spins opposed in all of the Fe–Fe pairs at 2.50 Å, 2/3 at 2.55 Å, 2/3 at 3.94 Å and 1/3 at 3.97 Å)", "energy_meV_per_magnetic_atom": -50}, {"order": "spins opposed in 2/3 of the Fe–Fe pairs at 2.50 Å, 2/3 at 2.55 Å, 2/3 at 3.94 Å and 1/3 at 3.97 Å", "energy_meV_per_magnetic_atom": -36}, {"order": "spins opposed in 1/3 of the Fe–Fe pairs at 2.50 Å, 2/3 at 2.55 Å, 2/3 at 3.94 Å and 2/3 at 3.97 Å", "energy_meV_per_magnetic_atom": -27}, {"order": "parallel spins on Fe with V2 opposed", "energy_meV_per_magnetic_atom": 0}]}, "structure": {"cell": {"a": 8.68, "c": 2.98}, "sites": [["V", "1a", 0, 0, 0], ["V", "6j", 0.0868, 0.3719, 0], ["Fe", "6k", 0.1536, 0.6411, 0.5], ["B", "2c", "1/3", "2/3", 0], ["B", "6k", 0.0688, 0.8403, 0.5]], "relaxed_in": "r²SCAN", "starting_structure": "a guess, made by putting other elements into a known structure and scaling its cell"}, "ground_state": {"method": "r²SCAN", "program": "dft", "energy_above_hull_meV_per_atom": 101}, "notes_on_the_results": {"notes": ["By their coarse meshes of k-points, the list's energies can be several meV off.", "Spins are opposed in 2/3 of the Fe–Fe pairs at 2.53 Å and in all at 2.56 Å.", "This is the lowest state found from 19 collinear starts. The list's distances and energies, per Fe, are from rougher runs with fewer k-points, on the structure relaxed from parallel spins. With the two compared states relaxed and with the full k-points, this state lies 59 meV per Fe below the state whose large Fe spins are parallel. The order that is lowest in the list ends 0.3 meV per Fe above this one. The list leaves out further states, from −25 up.", "By our own fit to the orders' energies, the couplings compete. So a non-collinear order, which this search leaves out, may be lower."]}}